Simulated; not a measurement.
{"formula": "CsPuSnI6", "space_group": "P312", "property": "refractive index and optical absorption", "method": {"name": "r²SCAN+rVV10 by independent particles, moved to HSE06's gap, without excitons, local fields, phonons or spin–orbit coupling", "program": "dft", "known_error": "We have no test on magnets, and in our tests on 54 other crystals with direct gaps over 1.2 eV, it missed the refractive index measured below the gap by 3% on average."}, "notes": ["Spin–orbit coupling, which is left out, splits a partly filled f shell, and may change the gap and this spectrum markedly.", "The onsets share the error of HSE06's gap. We have no test on such magnets, and in our tests on four magnetic dioxides of actinides HSE06 missed the measured gap by 0.3 eV on average.", "Coordinates of k are in the reciprocal axes of the conventional cell.", "The remaining notes are on the crystal's structure and ground state.", "A partly filled 5f shell has several states in r²SCAN, and a calculation can end in one that is up to 0.1 eV per atom above the lowest, with another gap and another ranking of the magnetic orders.", "r²SCAN puts the filled 5f levels of plutonium too high and the empty ones too low, so the real gap may be much wider than r²SCAN's, as it was by 1.5 to 2 eV in our tests of three dioxides.", "With spin–orbit coupling a gap in r²SCAN+rVV10 is usually too narrow, so it needn't be nearer the real one than the gap without.", "r²SCAN+rVV10 can choose the wrong magnetic order, or give one to a crystal that really has none."], "caution": "Some of these results are doubtful; see the notes after them.", "values": {"refractive_index_at_long_wavelengths": 1.98, "electronic_permittivity": 3.91, "refractive_index_at_589_nm": 2.07, "refractive_index_at_589_nm_by_polarisation": {"across c": 2.09, "along c": 2.02}, "birefringence_at_long_wavelengths": 0.041, "birefringence_at_589_nm": 0.072, "abbe_number": null, "onset_of_direct_absorption_at_1_per_μm_eV": 2.51, "onset_above_band_gap_eV": 0.1, "onset_of_direct_absorption_at_10_per_μm_eV": 4.37, "direct_absorption_at_589_nm_per_μm": 0, "efficiency_of_an_ideal_solar_cell_0.5_μm_thick_by_direct_absorption_percent": 8.2}, "structure": {"cell": {"a": 8.149, "c": 7.819}, "sites": [["Cs", "1a", 0, 0, 0], ["Pu", "1d", "1/3", "2/3", 0.5], ["Sn", "1f", "2/3", "1/3", 0.5], ["I", "6l", 0.0058, 0.3881, 0.2636]], "relaxed_in": "r²SCAN+rVV10", "starting_structure": "a calculated one from the Alexandria database"}, "ground_state": {"method": "r²SCAN+rVV10", "program": "dft", "energy_above_hull_meV_per_atom": 43, "magnetic_order": "ferromagnetic", "kind_of_order_is_decided_in_this_method": false}, "notes_on_the_results": {"notes": ["Every transition is moved up by 1.39 eV, which makes the least direct gap 2.42 eV, as in HSE06. That is also its band gap, to within 0.02 eV.", "The transition across r²SCAN+rVV10's least direct gap, at a point near k = (0.56, −0.28, 0.26), is forbidden or nearly so: its Kane energy 2|p|²/m is under 0.01 eV. The first transition at that point whose mean Kane energy is 1 eV or more lies 2.24 eV higher.", "Some polarisation reaches 1 per μm at 2.42 eV, but from 3.38 to 3.61 eV none does, and only at 3.71 eV do they all. By axis, it is first reached at 2.43 eV across c and 3.63 eV along c. In between, the strongest absorption falls back to 0.00 per μm, at 3.54 eV.", "Up to 9 eV, the mean ε₂, smoothed by 0.1 eV, has 5 peaks, of which the lowest in energy and the most prominent are 0.29 at 2.6 eV, 5.2 at 5.1 eV, 5.5 at 6.1 eV and 4.2 at 8.2 eV.", "The mean index rises by 0.1342 from 656 to 486 nm, for an Abbe number of 8.0, which doesn't count, since the crystal absorbs at or near those wavelengths.", "Sunlight (AM1.5G) offers 7.3 mA/cm² above the band gap of 2.41 eV, of which a film 500 nm thick on a mirror, with no reflection at its front, absorbs 4.3. With only the radiative loss of a perfect absorber with that gap, a film's efficiency would be 8.2%. That is as uncertain as the absorption near the edge.", "The shift exceeds the gap that it corrects, so the strength of the absorption near the edge is uncertain. Where that absorption is strong, the index is uncertain too, even at long wavelengths. In a magnet one shift for all transitions is crude, and those within an ion's own shell, which colour many such crystals, are missing. Its magnetic order, with its orbitals, has less symmetry than the given structure, and so adds to any difference between polarisations. Domains, or warmth, would average that part out. With Pu, spin–orbit coupling could lower the edge by anything from almost nothing to about 1.2 eV, and no value from this spectrum is corrected for that. If p, d or f levels of Pu and I form a band edge, spin–orbit coupling mixes them, which can brighten a weak or forbidden transition, though not one that parity forbids, and can shrink the spread between polarisations. r²SCAN+rVV10 misplaces the f levels of Pu, so the transitions from or to them are unreliable.", "The order of its spins splits polarisations that the given structure makes alike, so the spread of the onsets is unsure, and the birefringence may owe something to that order.", "A weaker band lies below the main absorption, and the onset at 1 per μm may be either's.", "The remaining notes are on the crystal's structure and ground state.", "The ground state's moments on plutonium are the spins alone, without the orbital moments that spin–orbit coupling brings. The real moments on plutonium, and their order, may be quite different, or they may vanish.", "The magnetic order is undecided, since the lowest states are too close to rank with confidence. The spins lie 7.9 Å or more apart and hardly couple, so they would be paramagnetic at all but the lowest temperatures.", "A distortion to a lower symmetry strains the crystal by up to 1.3% and shifts atoms by up to 0.05 Å, which is averaged out in the structure that is given."]}, "run_times": {"this_property": ["HSE06 single point with band energies (9 atoms, 3×3×3 k-mesh, bands at 10 k-points, spin-polarised): 21 min on 16 vCPUs (Intel Xeon).", "HSE06 single point with band energies (9 atoms, 3×3×3 k-mesh, bands at 10 k-points, spin-polarised): 12 min on 32 vCPUs (Intel Xeon).", "PBEsol+U single point, 3 runs (9 atoms, 6 k-points, spin-polarised): 26 s to 2.4 min each on 4 vCPUs (Intel Xeon), summing to 4.2 min.", "PBEsol+U search for the lowest filling of the orbitals (9 atoms, 6 k-points, spin-polarised, light settings): 2.8 min on 4 vCPUs (AMD EPYC).", "r²SCAN+rVV10 single point with independent-particle optics, 2 runs (9 atoms, 90 k-points, spin-polarised): 4.4 min (1 k-point for the optics, 30 empty bands) and 18 min (85 empty bands, k·p interpolation between the k-points) on 16 vCPUs (Intel Xeon).", "Together these used 18 vCPU-hours."]}}